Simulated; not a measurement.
{"formula": "Ti2IrIn", "space_group": "P4/mmm", "property": "relaxed structure and formation energy", "method": {"name": "r²SCAN", "program": "dft", "known_error": "On alloys and other crystals with few anions or none in our tests, it missed measured formation enthalpies by 0.05 eV per atom and volumes by 1.5% on average. Its competing phases and elements may have used any of our builds. Put on one zero, their energies agreed within 0.13 meV per atom in nine of ten, but about one magnetic run in fifty ended in another state."}, "notes": ["A learned potential took the relaxation's first steps, and DFT finished it. No distortion of lower symmetry was looked for, except any that an order of spins or orbitals brings, so the crystal may be unstable against one.", "The values with spin–orbit coupling rest on a further run, with no atom moved and the spins started along c. All the others leave it out.", "The hull is built from a list of measured and predicted phases of these elements, in the same method. Most of those were relaxed by a learned potential and then loosely by DFT, which in a few left the potential's cell as it was.", "In our tests the cohesive energies of 22 transition metals missed by 0.4 eV per atom on average, and a compound carries its elements' errors in proportion.", "The states at the Fermi level are averaged over about 0.1 eV.", "The formation energy is relative to ω-Ti (lower in r²SCAN than its usual form), fcc Ir and tetragonal In.", "Our list of phases has no other structure of this formula, so none was compared.", "r²SCAN can give a metal moments that are too large, or that the real one lacks, and can choose the wrong order."], "structure": {"cell": {"a": 2.916, "c": 8.041}, "sites": [["Ti", "2g", 0, 0, 0.2143], ["Ir", "1c", 0.5, 0.5, 0], ["In", "1d", 0.5, 0.5, 0.5]], "relaxed_in": "r²SCAN", "before_relaxation": {"source": "a calculated one from the Alexandria database", "space_group": "P4/mmm", "cell": {"a": 2.938, "c": 7.982}, "sites": [["Ti", "2g", 0, 0, 0.2151], ["Ir", "1c", 0.5, 0.5, 0], ["In", "1d", 0.5, 0.5, 0.5]]}}, "values": {"formation_energy_eV_per_atom": -0.612, "energy_above_hull_meV_per_atom": 25, "cohesive_energy_eV_per_atom": 5.33, "band_gap_eV": 0.0, "states_at_fermi_level_per_eV_per_atom": 0.83, "unenhanced_sommerfeld_coefficient_mJ_per_K2_per_mol_of_atoms": 1.95, "density_g_per_cm3": 9.78, "volume_Å3_per_atom": 17.09, "magnetic_order": "antiferromagnetic", "kind_of_order_is_decided_in_this_method": true, "net_moment_μB_per_formula_unit": 0.0, "formation_energy_with_spin_orbit_eV_per_atom": -0.612, "band_gap_with_spin_orbit_eV": 0.0, "states_at_fermi_level_with_spin_orbit_per_eV_per_atom": 0.83, "dimensions_of_bonding": 3, "is_polar": false, "nearest_neighbours_Å": {"Ti–Ir": 2.69, "In–In": 2.92}, "neighbours": {"Ti": "4 Ir at 2.69 Å, 4 Ti at 2.92 Å and 4 In at 3.09 Å", "Ir": "8 Ti at 2.69 Å and 4 Ir at 2.92 Å [cuboctahedron]", "In": "4 In at 2.92 Å and 8 Ti at 3.09 Å [cuboctahedron]"}, "lowest_mixture_of_other_formulas": [{"formula": "Ti2Ir", "space_group": "I4/mmm", "share_of_atoms": 0.477, "formation_energy_eV_per_atom": -0.781, "structure_is_by_analogy": true}, {"formula": "Ti3Ir2In3", "space_group": "P-62m", "share_of_atoms": 0.364, "formation_energy_eV_per_atom": -0.617, "structure_is_by_analogy": true}, {"formula": "Ti2In5", "space_group": "P4/mbm", "share_of_atoms": 0.159, "formation_energy_eV_per_atom": -0.251, "structure_is_from": "the Materials Project"}], "energy_above_that_mixture_meV_per_atom": 25}, "run_times": {"relaxation_and_ground_state": ["The learned potential PET-MAD, first guess at the structure, which DFT may not use (4 atoms): 13 s on 4 vCPUs (AMD EPYC).", "r²SCAN single point, 13 runs: from 6 s (4 atoms, 726 k-points, light settings) to 23 s (8 atoms, 384 k-points, spin-polarised, light settings) on 4 vCPUs (AMD EPYC), summing to 3.1 min.", "r²SCAN single point (8 atoms, 700 k-points, spin-polarised): 14 s on 16 vCPUs (AMD EPYC).", "r²SCAN relaxation (4 atoms, 588 k-points, spin-polarised, 5 steps): 22 s on 4 vCPUs (AMD EPYC).", "r²SCAN relaxation, 3 runs (spin-polarised): from 20 s (4 atoms, 3,072 k-points, 5 steps) to 23 s (4 atoms, 3,072 k-points, 6 steps) on 16 vCPUs (AMD EPYC), summing to 66 s.", "r²SCAN single point, 4 runs (8 atoms, spin-polarised, light settings): from 27 s to 31 s (both of those: 384 k-points) on 4 vCPUs (AMD EPYC), summing to 1.9 min.", "r²SCAN single point with band energies (4 atoms, 3,072 k-points, bands at 293 k-points, spin-polarised): 18 s on 16 vCPUs (AMD EPYC).", "r²SCAN single point with density of states (4 atoms, 2,000 k-points, spin-polarised): 38 s on 4 vCPUs (AMD EPYC).", "r²SCAN+SOC single point with density of states (4 atoms, 2,000 k-points): 27 s on 16 vCPUs (AMD EPYC).", "Together these used 58 vCPU-minutes."]}}